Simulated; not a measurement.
{"formula": "Cs3Ag3Bi2", "space_group": "R-3m", "property": "refractive index and optical absorption", "method": {"name": "r²SCAN+rVV10 by independent particles, moved to HSE06's gap, without excitons, local fields, phonons or spin–orbit coupling", "program": "dft", "known_error": "In our tests on 54 crystals with direct gaps over 1.2 eV, it missed the refractive index measured below the gap by 3% on average, while Abbe numbers were about a quarter too high, and absorption near the edge was often only half the measured."}, "notes": ["The onsets share the error of HSE06's gap. In our tests on 56 compounds of Tl, Pb or Bi, HSE06 without spin–orbit coupling missed the measured gap by 0.5 eV on average, and was usually too wide.", "Coordinates of k are in the reciprocal axes of the conventional cell.", "The remaining notes are on the crystal's structure and ground state.", "The gap in r²SCAN+rVV10 is typically 20 to 30% too narrow, by our tests.", "With spin–orbit coupling a gap in r²SCAN+rVV10 is usually too narrow, so it needn't be nearer the real one than the gap without."], "caution": "Some of these results are doubtful; see the notes after them.", "structure": {"cell": {"a": 6.66, "c": 23.322}, "sites": [["Cs", "3a", 0, 0, 0], ["Cs", "6c", 0, 0, 0.4159], ["Ag", "9d", 0.5, 0, 0.5], ["Bi", "6c", 0, 0, 0.2528]], "relaxed_in": "r²SCAN+rVV10", "starting_structure": "a calculated one, made by putting other elements into a structure from the Materials Project or the Crystallography Open Database and relaxing it with the learned potential PET-OMat"}, "values": {"refractive_index_at_long_wavelengths": 2.85, "electronic_permittivity": 8.13, "refractive_index_at_589_nm": 4.07, "refractive_index_at_589_nm_by_polarisation": {"across c": 3.84, "along c": 4.5}, "birefringence_at_long_wavelengths": 0.152, "birefringence_at_589_nm": 0.655, "abbe_number": null, "onset_of_direct_absorption_at_1_per_μm_eV": 1.89, "onset_above_band_gap_eV": 0.3, "onset_of_direct_absorption_at_10_per_μm_eV": 2.1, "direct_absorption_at_589_nm_per_μm": 10, "efficiency_of_an_ideal_solar_cell_0.5_μm_thick_by_direct_absorption_percent": 20.1}, "ground_state": {"method": "r²SCAN+rVV10", "program": "dft", "energy_above_hull_meV_per_atom": 15, "magnetic_order": "none"}, "notes_on_the_results": {"notes": ["Every transition is moved up by 0.28 eV, which makes the least direct gap 1.87 eV, as in HSE06. The band gap in HSE06 is 1.58 eV, and without phonons nothing is absorbed between the two.", "The transition across r²SCAN+rVV10's least direct gap, at the zone-boundary point k = (0, 0.5, 1), is allowed: its Kane energy 2|p|²/m is 1.34 eV, as a mean over polarisations (1.4 across c and 1.2 along c).", "Up to 9 eV, the mean ε₂, smoothed by 0.1 eV, has a peak of 15 at 3.3 eV.", "Light of 589 nm lies above the direct gap, so the index there is the real part of a complex one, which we haven't tested and which can change fast with the wavelength. The mean index rises by 0.3612 from 656 to 486 nm, for an Abbe number of 8.5, which doesn't count, since the crystal absorbs at or near those wavelengths.", "Sunlight (AM1.5G) offers 26.0 mA/cm² above the band gap of 1.58 eV, of which a film 500 nm thick on a mirror, with no reflection at its front, absorbs 17.1 by direct transitions. With only the radiative loss of a perfect absorber with that gap, a film's efficiency would be 20.1%.", "Spin–orbit coupling, which is left out, narrows the least direct gap by 0.19 eV, and may move the onsets by as much."]}, "run_times": {"this_property": ["HSE06 single point with band energies (8 atoms, 4×4×4 k-mesh, bands at 2 k-points): 52 s on 16 vCPUs (Intel Xeon).", "r²SCAN+rVV10 single point with independent-particle optics (8 atoms, 108 k-points, 108 bands, k·p interpolation between the k-points): 82 s on 4 vCPUs (Intel Xeon).", "r²SCAN+rVV10 single point with independent-particle optics (8 atoms, 108 k-points, 1 k-point for the optics, 18 empty bands): 65 s on 4 vCPUs (Intel Xeon).", "Together these used 24 vCPU-minutes."]}}